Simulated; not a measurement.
{"formula": "Y2NS", "space_group": "R3m", "property": "magnetic ground state among collinear orders", "method": {"name": "r²SCAN", "program": "dft", "known_error": "On metals with no moment on V to Ni or in an f shell in our tests, it told rightly whether a magnet has a net moment or is an antiferromagnet in 4 of 7, gave moments to 7 of 18 that have no magnetic order, and made weak magnets' moments several times too large. Its competing phases and elements may have used any of our builds. Put on one zero, their energies agreed within 0.13 meV per atom in nine of ten, but about one magnetic run in fifty ended in another state."}, "notes": ["The moments are spins alone, and a site's is that within a sphere whose radius is about 0.4 of its atom's shortest bond.", "A label such as Y1 counts that element's sites, in the structure's order.", "r²SCAN can give a metal moments that are too large, or that the real one lacks, and can choose the wrong order."], "caution": "Some of these results are doubtful; see the notes after them.", "values": {"magnetic_order": "ferromagnetic", "kind_of_order_is_decided_in_this_method": false, "net_moment_μB_per_formula_unit": 0.67, "magnetisation_T": 0.11, "site_moments_μB": {"Y1": 0.15, "Y2": 0.05}, "spin_polarisation_at_fermi_level_percent": -2, "list_of_orders": [{"order": "parallel spins", "energy_meV_per_magnetic_atom": 0}, {"order": "no moments", "energy_meV_per_magnetic_atom": 30}]}, "structure": {"cell": {"a": 3.601, "c": 19.24}, "sites": [["Y", "3a", 0, 0, 0], ["Y", "3a", 0, 0, 0.1965], ["N", "3a", 0, 0, 0.5917], ["S", "3a", 0, 0, 0.765]], "relaxed_in": "r²SCAN", "starting_structure": "a calculated one from the Alexandria database"}, "ground_state": {"method": "r²SCAN", "program": "dft", "energy_above_hull_meV_per_atom": 67}, "notes_on_the_results": {"notes": ["By their coarse meshes of k-points, the list's energies can be several meV off.", "The polarisation is averaged over about 0.1 eV, and is negative since it favours the minority spin.", "Another structure of this formula, one from Alexandria in space group R-3m, lies 58 meV per atom below the crystal.", "The magnetic order is undecided, since a rougher run with opposed spins, which are slight within the atomic spheres, ended near or below parallel spins and wasn't followed up. The values are for the lowest of the other states.", "No state is clearly lower than this one, of those found from five collinear starts. The list's distances and energies, per magnetic atom, are from rougher runs with fewer k-points, on the structure relaxed from parallel spins. With the two compared states relaxed and with the full k-points, the best other state lies 27 meV per magnetic atom higher. Most of the moment lies outside the spheres of the atoms that count as magnetic, so these energies aren't couplings between those atoms' spins. One rougher run, whose opposed spins are slight within the atomic spheres, ended 1.6 meV per magnetic atom below parallel spins, and isn't counted among the other states. So parallel spins may lead by less or not at all. The atoms that count as magnetic here are half of the Y."]}}